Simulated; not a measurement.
{"formula": "C20H11ClN2O2", "space_group": "P-1", "property": "effective masses", "method": {"name": "r²SCAN+rVV10 without spin–orbit coupling or phonons, as the bare bands' conductivity masses, averaged over each edge's carriers at 300 K", "program": "The DFT code and BoltzTraP2 26.3.1"}, "notes": ["A carrier's mass is the harmonic mean over directions.", "The distance to the next band is the least at one k-point, among the states within 0.1 eV of the edge.", "Coordinates of k are in the reciprocal axes of the conventional cell.", "The remaining notes are on the crystal's structure and ground state.", "In a crystal of molecules, the gap in r²SCAN+rVV10 was typically 35 to 45% narrower than by G₀W₀ in our tests."], "structure": {"cell": {"a": 8.759, "b": 9.143, "c": 10.461, "alpha": 68.07, "beta": 88.58, "gamma": 70.41}, "sites": [["C", "2i", 0.0343, 0.3388, 0.1929], ["C", "2i", 0.0725, 0.28, 0.0868], ["C", "2i", 0.1377, 0.4007, 0.2379], ["C", "2i", 0.145, 0.0361, 0.689], ["C", "2i", 0.1754, 0.0525, 0.8117], ["C", "2i", 0.2174, 0.2784, 0.0293], ["C", "2i", 0.237, 0.8972, 0.6622], ["C", "2i", 0.2819, 0.4018, 0.179], ["C", "2i", 0.306, 0.929, 0.9066], ["C", "2i", 0.3107, 0.6377, 0.2164], ["C", "2i", 0.3213, 0.3376, 0.0765], ["C", "2i", 0.3376, 0.3713, 0.5811], ["C", "2i", 0.3488, 0.849, 0.2931], ["C", "2i", 0.3676, 0.7711, 0.7584], ["C", "2i", 0.402, 0.7911, 0.8794], ["C", "2i", 0.4033, 0.2181, 0.5684], ["C", "2i", 0.4115, 0.6915, 0.2839], ["C", "2i", 0.4293, 0.4186, 0.6564], ["C", "2i", 0.4411, 0.8944, 0.3663], ["C", "2i", 0.4503, 0.6162, 0.7339], ["H", "2i", -0.0107, 0.2369, 0.048], ["H", "2i", 0.0781, 0.6596, 0.7608], ["H", "2i", 0.0974, 0.1603, 0.8311], ["H", "2i", 0.1057, 0.4514, 0.3174], ["H", "2i", 0.2093, 0.8836, 0.568], ["H", "2i", 0.2155, 0.4571, 0.5343], ["H", "2i", 0.227, 0.9322, 0.2439], ["H", "2i", 0.2529, 0.2331, 0.9471], ["H", "2i", 0.3349, 0.9376, 1.003], ["H", "2i", 0.3319, 0.1839, 0.5087], ["H", "2i", 0.3928, 1.0166, 0.3734], ["O", "2i", 0.1715, 0.7227, 0.1608], ["O", "2i", 0.4689, 0.328, 0.0227], ["N", "2i", 0.3605, 0.5681, 0.6729], ["N", "2i", 0.3851, 0.4719, 0.2214], ["Cl", "2i", 0.0078, 0.8029, 0.4374]], "relaxed_in": "r²SCAN+rVV10", "starting_structure": "a measured one from the Crystallography Open Database"}, "values": {"electron_mass_mₑ": 3.5, "electron_masses_by_direction_mₑ": {"at 4° from b": 1.5, "at 5° from the normal to the ab plane": 7.3, "at 4° from the normal to the bc plane": 15}, "electron_density_of_states_mass_mₑ": 4.0, "effective_density_of_conduction_states_at_300_K_per_cm3": 2e+20, "conduction_bottom_at": "zone-boundary point k = (0, 0.5, 0.5)", "distance_to_the_next_conduction_band_eV": 0.0, "hole_mass_mₑ": 4.6, "hole_masses_by_direction_mₑ": {"at 3° from b": 1.9, "at 23° from the normal to the bc plane": 14, "at 16° from [10−1]": 22}, "hole_density_of_states_mass_mₑ": 4.4, "effective_density_of_valence_states_at_300_K_per_cm3": 2.3e+20, "valence_top_at": "zone-boundary point k = (0, 0.5, 0.5)", "distance_to_the_next_valence_band_eV": 0.16}, "ground_state": {"method": "r²SCAN+rVV10", "program": "dft", "energy_above_hull_meV_per_atom": 279, "magnetic_order": "none"}, "notes_on_the_results": {"notes": ["The remaining notes are on the crystal's structure and ground state.", "Its volume ends 6% smaller than in the measured structure from which it began. The calculation leaves out thermal and zero-point expansion."], "on_the_method": {"known_error": "We have no test on crystals of molecules or on bands as narrow as its electrons' and holes', whose masses depend strongly on the functional, and whose real carriers often hop as small polarons."}}, "run_times": {"this_property": ["r²SCAN+rVV10 single point with band energies, 5 runs (72 atoms, 18 k-points): from 46 s (bands at 43 k-points) to 2.7 min (bands at 320 k-points) on 16 vCPUs, summing to 6.7 min.", "BoltzTraP2, band interpolation and Boltzmann transport (72 atoms, 7 bands, 346 irreducible k-points): 5 s on 4 vCPUs (Intel Xeon).", "Together these used 1.8 vCPU-hours."]}}